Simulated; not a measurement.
{"formula": "Y2WO6", "space_group": "P4_2/mnm", "property": "band gap", "method": {"name": "HSE06, without phonons or spin–orbit coupling, but for the values that name the coupling", "program": "dft"}, "notes": ["The change that spin–orbit coupling makes to the gap is from HSE06 made self-consistent with it."], "values": {"band_gap_eV": 4.11, "gap_type": "direct", "valence_top_at": "Γ", "conduction_bottom_at": "Γ", "least_direct_gap_eV": 4.11, "band_gap_with_spin_orbit_eV": 4.05, "least_direct_gap_with_spin_orbit_eV": 4.05}, "structure": {"cell": {"a": 4.957, "c": 9.911}, "sites": [["Y", "4e", 0, 0, 0.3325], ["W", "2a", 0, 0, 0], ["O", "4f", 0.2748, 0.2748, 0], ["O", "8j", 0.3161, 0.3161, 0.3554]], "relaxed_in": "r²SCAN", "starting_structure": "a calculated one from the Alexandria database"}, "ground_state": {"method": "r²SCAN", "program": "dft", "energy_above_hull_meV_per_atom": 95, "band_gap_eV": 3.09, "band_gap_with_spin_orbit_eV": 3.03, "magnetic_order": "none"}, "notes_on_the_results": {"notes": ["The remaining notes are on the crystal's structure and ground state.", "The crystal lies 95 meV per atom above another structure of this formula, one from the Materials Project in space group P2/c."], "on_the_method": {"known_error": "In our tests on 35 oxides of early transition metals to which it gave over 4 eV, HSE06's gap was always wider than the measured one, mostly an edge of absorption, by 1.0 eV on average."}}, "run_times": {"this_property": ["HSE06 single point, 2 runs (18 atoms): 13 s (18 k-points) and 15 s (32 k-points) on 16 vCPUs (AMD EPYC).", "HSE06+SOC single point (18 atoms, 18 k-points): 69 s on 16 vCPUs (AMD EPYC).", "Together these used 26 vCPU-minutes."]}}